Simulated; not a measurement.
{"formula": "LaCe3O4", "space_group": "Pm-3m", "property": "relaxed structure and formation energy", "method": {"name": "r²SCAN+U (U = 1 eV on Ce)", "program": "dft", "known_error": "On oxides and halides of Ce and uranium in our tests, it missed measured formation enthalpies by 0.04 eV per atom on average."}, "notes": ["A learned potential took the relaxation's first steps, and DFT finished it. No distortion of lower symmetry was looked for, except any that an order of spins or orbitals brings, so the crystal may be unstable against one.", "The hull is built from a list of measured and predicted phases of these elements, in the same method. Most of those were relaxed by a learned potential and then loosely by DFT, which in a few left the potential's cell as it was.", "The energies of the metals with a U, and of O₂, F₂ and Cl₂, each have a shift that is fitted to measured formation enthalpies.", "The states at the Fermi level are averaged over about 0.1 eV.", "A label such as O1 counts that element's sites, in the structure's order.", "The formation energy is relative to double hcp La, Ce's fitted energy and O₂'s fitted energy.", "Our list of phases has no other structure of this formula, so none was compared.", "The electrons with a U may settle in several states, and this is the lowest that a search found in this cell. The moment on Ce is the spin alone, without the orbital moment, which opposes the spin and is usually larger.", "r²SCAN+U can choose the wrong magnetic order, or give one to a crystal that really has none."], "caution": "Some of these results are doubtful; see the notes after them.", "structure": {"cell": {"a": 5.086}, "sites": [["La", "1a", 0, 0, 0], ["Ce", "3c", 0, 0.5, 0.5], ["O", "1b", 0.5, 0.5, 0.5], ["O", "3d", 0.5, 0, 0]], "relaxed_in": "r²SCAN+U (U = 1 eV on Ce)", "before_relaxation": {"source": "a calculated one from the Alexandria database", "space_group": "Pm-3m", "cell": {"a": 5.024}, "sites": [["La", "1a", 0, 0, 0], ["Ce", "3c", 0, 0.5, 0.5], ["O", "1b", 0.5, 0.5, 0.5], ["O", "3d", 0.5, 0, 0]]}}, "values": {"formation_energy_eV_per_atom": -3.157, "energy_above_hull_meV_per_atom": 6, "band_gap_eV": 0.0, "states_at_fermi_level_per_eV_per_atom": 0.5, "unenhanced_sommerfeld_coefficient_mJ_per_K2_per_mol_of_atoms": 1.18, "density_g_per_cm3": 7.87, "volume_Å3_per_atom": 16.45, "magnetic_order": "antiferromagnetic", "kind_of_order_is_decided_in_this_method": false, "net_moment_μB_per_formula_unit": 0.0, "dimensions_of_bonding": 3, "is_polar": false, "nearest_neighbours_Å": {"Ce–O": 2.54, "La–O": 2.54}, "neighbours": {"La": "6 O at 2.54 Å [LaO₆ octahedron]", "Ce": "6 O at 2.54 Å [CeO₆ octahedron]", "O1": "6 Ce at 2.54 Å", "O2": "2 La at 2.54 Å and 4 Ce at 2.54 Å"}, "shortest_distances_of_other_pairs_Å": {"La–Ce": 3.6, "Ce–Ce": 3.6}, "lowest_mixture_of_other_formulas": [{"formula": "LaCe7O12", "space_group": "I2_12_12_1", "share_of_atoms": 0.5, "formation_energy_eV_per_atom": -3.792, "structure_is_by_analogy": true}, {"formula": "CeO", "space_group": "Fm-3m", "share_of_atoms": 0.4, "formation_energy_eV_per_atom": -3.167, "structure_is_from": "the Materials Project"}, {"formula": "La", "share_of_atoms": 0.1}], "energy_above_that_mixture_meV_per_atom": 6}, "notes_on_the_results": {"notes": ["Through its 6 O, La shares edges with 12 Ce, and corners with 6 La (La–O–La 180°). Through its 6 O, Ce shares edges with 4 La and 8 Ce, and corners with 6 Ce (Ce–O–Ce 180°).", "The relaxed crystal is itself among the listed phases, one from Alexandria.", "The magnetic order is undecided, since the lowest states are too close to rank with confidence.", "Occupations of the f shells' natural orbitals, out of 1 for each spin, with U = 1 eV on Ce: Ce, majority 0.92, 0.04 × 3, 0.01 × 3 and minority 0.03, 0.02 × 3, 0.01 × 3.", "The crystal comes out as a metal with its U, which suits insulators: a U favours moments, and an order of charges or orbitals that would open a gap can be missed."]}, "run_times": {"relaxation_and_ground_state": ["The learned potential PET-MAD, first guess at the structure, which DFT may not use (8 atoms): 10 s on 4 vCPUs (AMD EPYC).", "r²SCAN+U single point, 12 runs: from 9 s (8 atoms, 256 k-points, light settings) to 1.9 min (8 atoms, 864 k-points, spin-polarised) on 4 vCPUs, summing to 8.0 min.", "r²SCAN+U single point (16 atoms, 432 k-points, spin-polarised): 64 s on 16 vCPUs (AMD EPYC).", "r²SCAN+U search for the lowest filling of the orbitals, 2 runs (spin-polarised, light settings): 14 s (16 atoms, 8 k-points) and 18 s (8 atoms, 3×3×3 k-mesh) on 4 vCPUs (Intel Xeon).", "r²SCAN+U relaxation (8 atoms, 500 k-points, spin-polarised, 5 steps): 1.7 min on 16 vCPUs (Intel Xeon).", "r²SCAN+U single point with band energies (16 atoms, 432 k-points, bands at 108 k-points, spin-polarised): 3.2 min on 16 vCPUs (Intel Xeon).", "Together these used 2.2 vCPU-hours."]}}